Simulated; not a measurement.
{"formula": "Cr4GeSe8", "space_group": "F-43m", "property": "magnetic moments under pressure", "method": {"name": "r²SCAN, from cells of slightly less and more volume with the shape and atoms relaxed, at 0 K", "program": "dft", "known_error": "In our tests of r²SCAN on three strongly magnetic metals, the net moment's fall with pressure was within 12% of the measured one in two of them, but three times too small in YFe₂, and in 29 crystals whose d ln m/d ln V was 1 or more, another meta-GGA found no magnetic order in half, and typically differed by a factor of two in the rest."}, "notes": ["The remaining notes are on the crystal's structure and ground state.", "r²SCAN can give a metal moments that are too large, or that the real one lacks, and can choose the wrong order."], "caution": "The crystal's structure or ground state is in some doubt; see the notes after the results.", "structure": {"cell": {"a": 10.492}, "sites": [["Cr", "16e", 0.383, 0.383, 0.383], ["Ge", "4a", 0, 0, 0], ["Se", "16e", 0.134, 0.134, 0.134], ["Se", "16e", 0.6178, 0.6178, 0.6178]], "relaxed_in": "r²SCAN", "starting_structure": "a calculated one, made by putting other elements into a structure from the Materials Project or the Crystallography Open Database and relaxing it with the learned potential PET-OMat"}, "values": {"log_moment_slope_with_log_volume": 0.51, "hydrostatic_bulk_modulus_GPa": 53.7}, "ground_state": {"method": "r²SCAN", "program": "dft", "energy_above_hull_meV_per_atom": 14, "magnetic_order": "antiferromagnetic", "kind_of_order_is_decided_in_this_method": false}, "notes_on_the_results": {"notes": ["With 2% less and more volume (steps of 0.02 in ln V), and the shape and atoms relaxed, in the same magnetic order, the pressure changes by +1.12 and −1.02 GPa, which is a bulk modulus of 53.7 GPa.", "The integral of the spin density's size, which is 1.10 μB per atom, changes by −1.01% when squeezed and by +1.01% when stretched, so d ln m/d ln V is 0.51.", "The remaining notes are on the crystal's structure and ground state.", "The magnetic order is undecided, since the lowest states are too close to rank with confidence.", "In its magnetic order, a distortion strains the crystal by up to 0.3%, which is averaged out in the structure that is given.", "The ground state's bands, in r²SCAN, touch or overlap only slightly, and that functional can close a real gap."]}, "run_times": {"this_property": ["r²SCAN relaxation in a fixed cell, 7 runs (26 atoms, 150 k-points, spin-polarised): from 85 s (2 steps) to 3.1 min (4 steps) on 16 vCPUs (AMD EPYC), summing to 16 min."]}}